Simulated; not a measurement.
{"formula": "Y8As4PS3", "space_group": "R-3m", "property": "plasma frequency and Fermi velocity", "method": {"name": "r²SCAN", "program": "The DFT code and BoltzTraP2 26.3.1", "known_error": "In our tests on 28 metals, its plasma frequencies missed the measured ones by 13% in the median and were mostly too high, most of all in the magnets Fe and FeSn, at 1.7 and 2.6 times the measured."}, "notes": ["BoltzTraP2 interpolated the bands from 417 irreducible k-points. The sums over the Fermi surface are at 300 K, without spin–orbit coupling. The plasma frequency is Drude's, unscreened. All electrons are taken to have one mean free path λ, which isn't calculated. Correlations that make electrons heavier are left out."], "values": {"plasma_frequency_eV": 4.61, "rms_fermi_velocity_1e5_m_per_s": 8.58, "resistivity_times_mean_free_path_1e-16_ohm_m2": 20.2, "lowest_plasma_frequency_eV": 4.59, "highest_plasma_frequency_eV": 4.66, "resistivity_times_mean_free_path_along_best_axis_1e-16_ohm_m2": 20.1, "resistivity_times_mean_free_path_along_worst_axis_1e-16_ohm_m2": 20.2}, "structure": {"cell": {"a": 8.068, "c": 19.699}, "sites": [["Y", "6c", 0, 0, 0.2504], ["Y", "18h", 0.1649, 0.8351, 0.5826], ["As", "3a", 0, 0, 0], ["As", "9e", 0.5, 0, 0], ["P", "3b", 0, 0, 0.5], ["S", "9d", 0.5, 0, 0.5]], "relaxed_in": "r²SCAN", "starting_structure": "a calculated one from the Alexandria database"}, "ground_state": {"method": "r²SCAN", "program": "dft", "energy_above_hull_meV_per_atom": 8, "magnetic_order": "none"}, "notes_on_the_results": {"notes": ["The plasma frequency is 4.59 eV in the ab plane and 4.66 along c, with a root mean square of 4.61. On their own k-mesh, these sums have 0.26 states per eV and atom at the Fermi level.", "The resistivity times λ is 20.2 × 10⁻¹⁶ Ω m² in the ab plane and 20.1 along c, with a harmonic mean of 20.2."]}, "run_times": {"this_property": ["r²SCAN single point with band energies, 7 runs (16 atoms, 5×5×5 k-mesh): from 10 s (bands at 32 k-points) to 33 s (bands at 320 k-points) on 16 vCPUs (AMD EPYC), summing to 2.6 min.", "BoltzTraP2, band interpolation and Boltzmann transport, 4 runs (16 atoms, 5 bands): from 5 s (32 irreducible k-points) to 6 s (417 irreducible k-points) on 4 vCPUs (AMD EPYC), summing to 23 s.", "Together these used 44 vCPU-minutes."]}}